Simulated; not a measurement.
{"formula": "NaBS2O8", "space_group": "P2/c", "property": "point defect", "of": {"defect": "Si on B's site"}, "method": {"name": "DD-RSH-CAM supercell at one k-point, with the atoms held where r²SCAN left them after a search in PBEsol, and corrected for its size", "program": "VASP 6.6.1, with our DFT code for the band gap and the permittivities, and pydefect 0.10.1 for the correction", "known_error": "Seventeen donors' levels were 0.19 eV from measured ones on average, but the six deeper than 0.1 eV were 0.4 off and the worst 1.7."}, "notes": ["Charges from +1 to −1 were calculated, in a supercell of 96 atoms whose images lie 11.0 Å apart. There, at one mean-value k-point, away from Γ, VASP relaxed twelve defect structures with PBEsol, and then, with r²SCAN, the best at each charge that the defect held. A relaxation stops, often at its first step in the second functional, once it is predicted to gain under 4 meV more in the first or 8 meV in the second, and that gain is counted. One that runs out of steps may have up to 50 meV left. The size correction (after Kumagai and Oba) uses a static permittivity of 3.4 to 5.9 by axis.", "Only the nearest neighbours are listed, so longer bonds may be left out.", "In our tests on nine oxides of Zn, Cd or main-group metals, DD-RSH-CAM's gap was always wider than the measured one, by 0.7 eV on average. So this gap may be too wide, and levels may lie nearer one edge or both than is given.", "The remaining notes are on the crystal's structure and ground state.", "The gap in r²SCAN is typically 20 to 30% too narrow, by our tests."], "caution": "Some of these results are doubtful; see the notes after them.", "structure": {"cell": {"a": 5.513, "b": 7.535, "c": 7.77, "beta": 108.78}, "sites": [["Na", "2e", 0, 0.066, 0.25], ["B", "2f", 0.5, 0.5457, 0.25], ["S", "4g", 0.3685, 0.2746, 0.0051], ["O", "4g", 0.1628, 0.1535, 0.9927], ["O", "4g", 0.3224, 0.4422, 0.1038], ["O", "4g", 0.3257, 0.3406, 0.8111], ["O", "4g", 0.3747, 0.2121, 0.4131]], "relaxed_in": "r²SCAN", "starting_structure": "a calculated one from the Materials Project"}, "values": {"host_band_gap_eV": 11.77, "stable_charges": [1, -1], "transition_levels": [{"charges": "+1/-1", "above_valence_band_eV": 7.29, "below_conduction_band_eV": 4.48}]}, "ground_state": {"method": "r²SCAN", "program": "our DFT code", "energy_above_hull_meV_per_atom": 0, "magnetic_order": "none"}, "notes_on_the_results": {"notes": ["VASP then ran DD-RSH-CAM on three of the defect's structures and on the perfect cell, with the atoms held. Those are the states that were stable in r²SCAN or might become so, and the hybrid hasn't tested any other charge. The valence-band top is the perfect cell's highest level, moved by r²SCAN's step from its k-point to the true top, and the gap of 11.8 eV is DD-RSH-CAM's by our DFT code. DD-RSH-CAM's share of exact exchange falls from 100% at short range to 45% at long range, which is the inverse of the crystal's electronic permittivity, and is half way between at 0.3 Å.", "As the Fermi level rises through the gap, the defect's charge goes from +1 to −1. (+1/−1) lies 7.29 eV above the valence-band top and 4.48 eV below the conduction-band bottom. It takes more than one electron at once (negative U), and there the charge 0 lies 0.85 eV higher.", "Counting from the valence-band top, the study from r²SCAN's energies, in HSE06's gap of 8.2 eV, has (+1/−1) at 4.59 eV. That puts (+1/−1) 3.65 eV below HSE06's conduction-band bottom.", "At a charge of +1, it has 4 O at 1.62 Å, where B had 4 O at 1.47 Å. At a charge of −1, it has 4 O at 1.51 to 1.69 Å, where B had 4 O at 1.47 Å, and lies 0.6 Å off the site, and 3 O atoms have moved 0.9 to 1.1 Å off their sites.", "At a charge of −1, DD-RSH-CAM leaves a force of 2.3 eV/Å, net of any in the perfect cell, on an atom, so that state might gain up to some tenths of an eV by relaxing."]}, "run_times": {"this_property": ["Our DFT code, r²SCAN DFPT permittivity and Born charges with their ground state (24 atoms, 36 k-points, further k-points of its own for the field's response): 16 s on 16 vCPUs (AMD EPYC).", "Our DFT code, RPA@r²SCAN dielectric matrix at one q-point with its ground state (24 atoms, 2 k-points, 1,275 empty bands, 150 eV screening cutoff): 33 s on 16 vCPUs (Intel Xeon).", "Our DFT code, DD-RSH-CAM single point (24 atoms, 20 k-points): 68 s on 16 vCPUs (Intel Xeon).", "Our DFT code, r²SCAN single point (24 atoms, 36 k-points): 21 s on 4 vCPUs (Intel Xeon).", "Our DFT code, HSE06 single point (24 atoms, 20 k-points): 26 s on 16 vCPUs (AMD EPYC).", "Our DFT code, r²SCAN single point with band energies (24 atoms, 72 k-points, bands at 4 k-points): 4 s on 16 vCPUs (AMD EPYC).", "Our DFT code, r²SCAN DFPT Γ-point phonons, permittivity and Born charges with their ground state (24 atoms, 36 k-points, further k-points of its own for the field's response): 44 s on 16 vCPUs (AMD EPYC).", "pydefect, finite-size charge corrections, 13 runs: 2 to 4 s each on 4 vCPUs, summing to 36 s.", "Its runs, timed or not, include those on the perfect crystal, and the semilocal search for the defect's structures."]}}